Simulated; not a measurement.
{"formula": "NaVO2F2", "space_group": "P2_1", "property": "band gap under pressure", "method": {"name": "r²SCAN, from cells of slightly less and more volume with the shape and atoms relaxed, at 0 K", "program": "dft", "known_error": "In our tests of r²SCAN on nine mostly stiff crystals without moments, the gap's dE/d ln V was on average 1.0 eV from the measured one and its dE/dP 7 meV per GPa, though a soft crystal's error per GPa can be many times that."}, "notes": ["The remaining notes are on the crystal's structure and ground state.", "In a chromate or an alkali metal's vanadate, the gap in r²SCAN can be too wide, as four were by 15 to 23% in our tests."], "caution": "Some of these results are doubtful; see the notes after them.", "structure": {"cell": {"a": 6.38, "b": 3.532, "c": 7.151, "beta": 109.55}, "sites": [["Na", "2a", 0.1294, 0, 0.2143], ["V", "2a", 0.3638, 0.0394, 0.7854], ["O", "2a", 0.2162, 0.0427, 0.5582], ["O", "2a", 0.4065, 0.5116, 0.8598], ["F", "2a", 0.1237, 0.9988, 0.8873], ["F", "2a", 0.3587, 0.4985, 0.2423]], "relaxed_in": "r²SCAN", "starting_structure": "a measured one from the Crystallography Open Database"}, "values": {"gap_slope_with_pressure_meV_per_GPa": -19.9, "gap_slope_with_log_volume_eV": 0.94, "least_direct_gap_slope_with_log_volume_eV": 1.27, "hydrostatic_bulk_modulus_GPa": 47.3}, "ground_state": {"method": "r²SCAN", "program": "dft", "energy_above_hull_meV_per_atom": 0, "band_gap_eV": 2.62, "magnetic_order": "none"}, "notes_on_the_results": {"notes": ["With 2% less and more volume (steps of 0.02 in ln V), and the shape and atoms relaxed, the pressure changes by +1.00 and −0.89 GPa, which is a bulk modulus of 47.3 GPa. Each 1% of volume changes a by 0.39%, b by 0.13% and c by 0.41%, and the angles too.", "The r²SCAN gap changes by −19 meV when squeezed and by +19 meV when stretched, so dE/d ln V is 0.94 eV and dE/dP is −19.9 meV per GPa.", "The least direct gap changes by −29 meV when squeezed and by +22 meV when stretched, so its dE/d ln V is 1.27 eV and its dE/dP is −26.9 meV per GPa.", "A slope of under 1 eV in the volume is within the method's error, so even its sign is unsure."]}, "run_times": {"this_property": ["r²SCAN relaxation in a fixed cell, 9 runs (12 atoms, 270 k-points): from 10 s (1 step) to 29 s (5 steps) on 16 vCPUs (AMD EPYC), summing to 3.0 min.", "r²SCAN single point with band energies, 3 runs (12 atoms, 60 k-points, bands at 75 k-points): 17 to 19 s each on 4 vCPUs (AMD EPYC), summing to 53 s.", "Together these used 51 vCPU-minutes."]}}